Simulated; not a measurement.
{"formula": "K2BiIO6", "space_group": "Fm-3m", "property": "effective masses", "method": {"name": "r²SCAN without spin–orbit coupling or phonons, as the bare bands' conductivity masses, averaged over each edge's carriers at 300 K", "program": "The DFT code and BoltzTraP2 26.3.1", "known_error": "Without spin–orbit coupling, masses in compounds of Tl, Pb, Bi, Po or At can be far off, and in our tests on two lead chalcogenides were about four times the measured ones or more."}, "notes": ["The distance to the next band is the least at one k-point, among the states within 0.1 eV of the edge.", "Spin–orbit coupling on its heavy atoms can change the masses markedly.", "The remaining notes are on the crystal's structure and ground state.", "The gap in r²SCAN is typically 20 to 30% too narrow, by our tests.", "With spin–orbit coupling a gap in r²SCAN is usually too narrow, so it needn't be nearer the real one than the gap without."], "values": {"electron_mass_mₑ": 0.31, "electron_density_of_states_mass_mₑ": 0.77, "effective_density_of_conduction_states_at_300_K_per_cm3": 1.7e+19, "conduction_bottom_at": "L", "distance_to_the_next_conduction_band_eV": 4.5, "hole_mass_mₑ": 0.65, "hole_density_of_states_mass_mₑ": 2.6, "effective_density_of_valence_states_at_300_K_per_cm3": 1.1e+20, "valence_top_at": "X", "distance_to_the_next_valence_band_eV": 0.13}, "structure": {"cell": {"a": 8.377}, "sites": [["K", "8c", 0.25, 0.25, 0.25], ["Bi", "4a", 0, 0, 0], ["I", "4b", 0.5, 0.5, 0.5], ["O", "24e", 0.2744, 0, 0]], "relaxed_in": "r²SCAN", "starting_structure": "a calculated one from the Alexandria database"}, "ground_state": {"method": "r²SCAN", "program": "dft", "energy_above_hull_meV_per_atom": 0, "magnetic_order": "none"}, "run_times": {"this_property": ["r²SCAN single point with band energies, 2 runs (10 atoms, 4×4×4 k-mesh): 7 s (bands at 20 k-points) and 28 s (bands at 124 k-points) on 4 vCPUs (Intel Xeon).", "r²SCAN single point with band energies, 4 runs (10 atoms, 4×4×4 k-mesh): from 3 s (bands at 191 k-points) to 12 s (bands at 320 k-points) on 16 vCPUs, summing to 30 s.", "BoltzTraP2, band interpolation and Boltzmann transport (10 atoms, 4 bands, 543 irreducible k-points): 16 s on 4 vCPUs (AMD EPYC).", "Together these used 11 vCPU-minutes."]}}